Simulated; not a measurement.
{"formula": "Ca5Ag", "space_group": "Pnma", "property": "electric field gradients and quadrupole couplings", "method": {"name": "r²SCAN", "program": "dft", "known_error": "In our tests on 74 crystals, 83 quadrupole couplings of various elements lay typically 10% from the measured ones, and within 25% four times in five, though small ones can be far off."}, "notes": ["The gradients are for atoms at rest. Vzz is the tensor's principal value of largest size. A coupling is the size of eQVzz/h, for the isotope's tabulated quadrupole moment Q (Stone, IAEA, INDC(NDS)-0833, 2021). A site's number counts its element's sites in the structure's order."], "caution": "Some of these results are doubtful; see the notes after them.", "structure": {"cell": {"a": 7.859, "b": 16.605, "c": 6.917}, "sites": [["Ca", "4c", 0.1041, 0.25, 0.1443], ["Ca", "8d", 0.041, 0.6379, 0.3358], ["Ca", "8d", 0.182, 0.5588, 0.8455], ["Ag", "4c", 0.2581, 0.25, 0.5505]], "relaxed_in": "r²SCAN", "starting_structure": "a guess, made by putting other elements into another crystal's structure, and relaxing or resizing it with learned potentials"}, "values": {"sites": {"Ca1": {"Vzz_1e21_V_per_m2": -1.84, "asymmetry": 0.63, "Vzz_axis": "at 19° to its shortest bond (to Ag)", "isotope": "43Ca", "quadrupole_coupling_size_MHz": 1.81, "highest_NQR_line_MHz": 0.372}, "Ca2": {"Vzz_1e21_V_per_m2": -1.22, "asymmetry": 0.83, "Vzz_axis": "at 44° to its shortest bond (to Ag)", "isotope": "43Ca", "quadrupole_coupling_size_MHz": 1.21, "highest_NQR_line_MHz": 0.239}, "Ca3": {"Vzz_1e21_V_per_m2": -0.55, "asymmetry": 0.89, "Vzz_axis": "towards a neighbouring Ag", "isotope": "43Ca", "quadrupole_coupling_size_MHz": 0.545, "highest_NQR_line_MHz": 0.107}, "Ag": {"Vzz_1e21_V_per_m2": -4.35, "asymmetry": 0.89}}}, "ground_state": {"method": "r²SCAN", "program": "dft", "energy_above_hull_meV_per_atom": 5, "magnetic_order": "none"}, "notes_on_the_results": {"notes": ["At Ag, a coarser mesh of k-points may change the gradient by up to a quarter, or by 0.04 × 10²¹ V/m² where it is small.", "Where the asymmetry is near 1, Vzz's sign and axis say little.", "The remaining notes are on the crystal's structure and ground state.", "Learned potentials relaxed some other structures of this formula and put them higher, and DFT didn't calculate them, so one may still be lower."]}, "run_times": {"this_property": ["r²SCAN single point with electric field gradients, 2 runs (24 atoms): 25 s (120 k-points) and 31 s (210 k-points) on 16 vCPUs (AMD EPYC)."]}}